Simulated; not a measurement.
{"formula": "BaSe3", "space_group": "P-42_1m", "property": "point defect", "of": {"defect": "F on Se's site", "site": ["Se", "4e", 0.1917, 0.6917, 0.4848]}, "method": {"name": "DD-RSH-CAM supercell at one k-point, with the atoms held where r²SCAN+rVV10 left them after a search in PBEsol, and corrected for its size", "program": "VASP 6.6.1, with our DFT code for the band gap and the permittivities, and pydefect 0.10.1 for the correction", "known_error": "Seventeen donors' levels were 0.19 eV from measured ones on average, but the six deeper than 0.1 eV were 0.4 off and the worst 1.7."}, "notes": ["Charges from +1 to −1 were calculated, in a supercell of 48 atoms whose images lie 10.3 Å apart. There, at one mean-value k-point, away from Γ, VASP relaxed eleven defect structures with PBEsol, and then, with r²SCAN+rVV10, the best at each charge that the defect held. A relaxation stops, often at its first step in the second functional, once it is predicted to gain under 4 meV more in the first or 8 meV in the second, and that gain is counted. One that runs out of steps may have up to 50 meV left. The size correction (after Kumagai and Oba) uses a static permittivity of 12.3 to 13.9 by axis. Of two sites it is on the one that is lowest at a charge of +1, by 1.04 eV in PBEsol. Its other charges were started only there, and on another site its levels may differ.", "VASP then ran DD-RSH-CAM on four of the defect's structures and on the perfect cell, with the atoms held. Those are the states that were stable in r²SCAN or might become so, and the hybrid hasn't tested any other charge. The valence-band top is the perfect cell's highest level, moved by r²SCAN's step from its k-point to the true top, and the gap of 2.1 eV is DD-RSH-CAM's by our DFT code. DD-RSH-CAM's share of exact exchange falls from 100% at short range to 14% at long range, which is the inverse of the crystal's electronic permittivity, and is half way between at 0.4 Å.", "Only the nearest neighbours are listed, so longer bonds may be left out.", "The remaining notes are on the crystal's structure and ground state.", "The gap in r²SCAN+rVV10 is typically 20 to 30% too narrow, by our tests."], "caution": "Some of these results are doubtful; see the notes after them.", "structure": {"cell": {"a": 7.297, "c": 4.233}, "sites": [["Ba", "2a", 0, 0, 0], ["Se", "2c", 0, 0.5, 0.1713], ["Se", "4e", 0.1917, 0.6917, 0.4848]], "relaxed_in": "r²SCAN+rVV10", "starting_structure": "a measured one from the Crystallography Open Database"}, "values": {"host_band_gap_eV": 2.15, "stable_charges": [1, 0, -1], "transition_levels": [{"charges": "+1/0", "above_valence_band_eV": 0.69, "below_conduction_band_eV": 1.46}, {"charges": "0/-1", "above_valence_band_eV": 0.88, "below_conduction_band_eV": 1.27}]}, "ground_state": {"method": "r²SCAN+rVV10", "program": "our DFT code", "energy_above_hull_meV_per_atom": 0, "magnetic_order": "none"}, "notes_on_the_results": {"notes": ["As the Fermi level rises through the gap, the defect's charge goes from +1 to 0, then −1. (+1/0) lies 0.69 eV above the valence-band top and 1.46 eV below the conduction-band bottom. (0/−1) lies 0.88 eV above the valence-band top and 1.27 eV below the conduction-band bottom.", "Counting from the valence-band top, the study from r²SCAN+rVV10's energies, in HSE06's gap of 1.9 eV, has (+1/0) unsettled at 0.44 eV; (0/−1) at 0.72 eV. That puts (0/−1) 1.19 eV below HSE06's conduction-band bottom. That study's energy at a charge of 0 isn't plain r²SCAN's, whose self-interaction tends to spread a carrier. The trapped hole's energy is taken from its orbital, as calculated in the same structure without that carrier.", "At a charge of +1, it has 1 Se at 2.58 Å and 2 Ba at 2.64 Å, where Se had 1 Se at 2.38 Å, and lies 0.9 Å off the site, and one Se atom has moved 0.7 Å away from the defect's site. At a charge of 0, with one unpaired electron and 56% of the atoms' spin on one Se, it has 2 Ba at 2.55 Å and 1 Se at 2.81 Å, where Se had 1 Se at 2.38 Å, and lies 1.0 Å off the site. At a charge of −1, it has 2 Ba at 2.53 Å and 1 Se at 2.78 Å, where Se had 1 Se at 2.38 Å (of which 1 Se is now 3.38 Å away), and lies 1.2 Å off the site.", "At a charge of +1, DD-RSH-CAM leaves a force of 0.8 eV/Å, net of any in the perfect cell, on an atom, so that state might gain up to some tenths of an eV by relaxing. With self-interaction taken out, the study in r²SCAN traps a hole 0.72 eV from the valence-band top, at a charge of 0. Methods can differ by half an eV or more on such a carrier, even on one structure.", "The charge 0 is stable by only 0.10 eV, which is within this method's error, so it may not be stable at all.", "The remaining notes are on the crystal's structure and ground state.", "Learned potentials relaxed some other structures of this formula and put them higher, and DFT didn't calculate them, so one may still be lower."]}, "run_times": {"this_property": ["Our DFT code, r²SCAN DFPT permittivity and Born charges with their ground state (8 atoms, 90 k-points, further k-points of its own for the field's response): 27 s on 16 vCPUs (AMD EPYC).", "Our DFT code, RPA@r²SCAN dielectric matrix at one q-point with its ground state (8 atoms, 2 k-points, 940 empty bands, 150 eV screening cutoff): 14 s on 16 vCPUs (AMD EPYC).", "Our DFT code, DD-RSH-CAM single point (8 atoms, 64 k-points): 48 s on 16 vCPUs (AMD EPYC).", "Our DFT code, DD-RSH-CAM's screened stand-in single point with band energies (8 atoms, 64 k-points, bands at 1 k-point): 67 s on 16 vCPUs (AMD EPYC).", "Our DFT code, r²SCAN single point, 2 runs (8 atoms): 6 s (48 k-points) and 14 s (160 k-points) on 4 vCPUs (Intel Xeon 6975P-C).", "Our DFT code, r²SCAN single point with band energies, 5 runs (8 atoms): from 6 s (48 k-points, bands at 6 k-points) to 34 s (48 k-points, bands at 47 k-points) on 4 vCPUs, summing to 68 s.", "Our DFT code, HSE06 single point with band energies (8 atoms, 64 k-points, bands at 1 k-point): 53 s on 16 vCPUs (AMD EPYC).", "Our DFT code, r²SCAN DFPT Γ-point phonons, permittivity and Born charges with their ground state (8 atoms, 90 k-points, further k-points of its own for the field's response): 52 s on 16 vCPUs (AMD EPYC).", "pydefect, finite-size charge corrections, 26 runs: 2 to 3 s each on 4 vCPUs, summing to 58 s.", "Its runs, timed or not, include those on the perfect crystal, and the semilocal search for the defect's structures."]}}